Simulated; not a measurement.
{"formula": "SrCu5Si2", "space_group": "Immm", "property": "orbital make-up of the electronic states", "method": {"name": "r²SCAN, with Löwdin's projections of the states", "program": "our DFT code", "known_error": "In our tests on 61 crystals, our DFT code and VASP agreed within 0.05 eV on a centre and 1 point on a share nine times in ten, but another choice of orbitals often changes a share by 10 to 60% of itself, and typically moves a centre by 0.1 eV, or by 0.3 for an early metal's d and 0.7 for a metal's p."}, "notes": ["Our DFT code projects the states on free atoms' orbitals, made orthogonal by Löwdin's method, and our own script averages over energy, so counts and shares are approximate.", "A shell's centre is the mean energy of the middle 80% of its filled states, over all its element's atoms, and its marks are the means around their 10% and 90% points. Its count includes its share of the bonds, so a formally empty shell has one too.", "Energies are from the Fermi level, and states are counted down to −12 eV, or −17 for Si 3p. A shell may have gaps between its marks, so its centre is a mean and needn't be a level. Weight in a distant band can pull a mark far out, and the centre too.", "Densities of states are of both spins, and are converged to about 5%, except beside narrow peaks and in dips. Those at the Fermi level are averaged over about 0.1 eV, so beside a steep edge they take in its tail.", "The rest of the states lies in shells that aren't named, such as most elements' outer s, or in no orbital, as between the atoms. Most metals' empty p shells aren't projected on, so their neighbours' counts and shares take in part of that weight.", "The empty d shell of Sr is projected on for the shares, and not for the counts.", "The d shell of Sr is wide enough to take in part of the neighbours' states, so its weight at the Fermi level can be too high."], "values": {"filled_shells": {"Cu 3d": {"electrons_per_atom": 9.7, "centre_eV": -3.26, "lower_mark_eV": -4.4, "upper_mark_eV": -2.3}, "Si 3p": {"electrons_per_atom": 3.7, "centre_eV": -3.3, "lower_mark_eV": -5.9, "upper_mark_eV": -0.6}}, "states_at_the_fermi_level_per_eV_per_atom": 0.36, "mean_states_per_eV_per_atom_in_ranges_from_the_fermi_level": {"−1.5 to 0 eV": 0.48, "−0.3 to 0 eV": 0.38, "0 to 0.3 eV": 0.34, "0 to 1.5 eV": 0.28}, "shares_at_the_fermi_level_percent": {"Si 3p": 35, "Cu 3d": 21, "Sr 4d": 17, "the rest": 27}, "states_at_the_fermi_level_per_eV_per_atom_of_its_element": {"Sr 4d": 0.49, "Cu 3d": 0.12, "Si 3p": 0.51}}, "structure": {"cell": {"a": 3.953, "b": 6.723, "c": 9.383}, "sites": [["Sr", "2a", 0, 0, 0], ["Cu", "2d", 0.5, 0, 0.5], ["Cu", "8l", 0, 0.1796, 0.3429], ["Si", "4j", 0.5, 0, 0.2567]], "relaxed_in": "r²SCAN", "starting_structure": "a calculated one from the Alexandria database"}, "ground_state": {"method": "r²SCAN", "program": "our DFT code", "energy_above_hull_meV_per_atom": 75, "magnetic_order": "none"}, "notes_on_the_results": {"notes": ["Within 1.5 eV of the Fermi level the density of states, per eV and atom and averaged over about 0.1 eV, is highest (0.60) at −1.25 eV. Within 1.5 eV of the Fermi level it is lowest (0.21) at the upper end of that range."]}, "run_times": {"this_property": ["Our DFT code, r²SCAN single point with density of states, 2 runs (8 atoms, 10×10×10 k-mesh, 19×19×19 k-mesh for the density of states): 41 to 42 s each on 16 vCPUs (AMD EPYC).", "Of these, the runs added for the analysis of the shells (methods run: r²SCAN) used 11 vCPU-minutes.", "Of these, the runs added for the analysis of the Fermi level (methods run: r²SCAN) used 11 vCPU-minutes.", "A calculation may also rest on runs that weren't added for it."]}}